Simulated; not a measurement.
{"formula": "DyRuAsO", "space_group": "P4/nmm", "property": "Bader charges", "method": {"name": "r²SCAN, with Bader's analysis of the density", "program": "our DFT code", "known_error": "In our tests on ten compounds of lanthanides with 4f in the core, our DFT code's charge on the lanthanide was 0.03 to 0.08 e higher than VASP's, and no other element's differed by more."}, "notes": ["A Bader charge is not an oxidation state: in a salt it's usually smaller, and in an alloy it also counts how the atoms share the space.", "Our own script averages the atoms' charges, and gives any maximum of the density on a bond between two like atoms of a non-metal or metalloid to those atoms.", "Electrons between the atoms, as in an electride, count as an atom's unless the density has a maximum there.", "The remaining notes are on the crystal's structure and ground state.", "Dy is calculated as trivalent, with its 4f electrons held in the core, so their moment and levels are left out. Its PAW file is pslibrary's, regenerated with an added f projector that was set by agreement with VASP."], "values": {"mean_charges_e": {"Dy": 2.09, "Ru": -0.23, "As": -0.45, "O": -1.4}, "mean_basin_volumes_Å3": {"Dy": 14.5, "Ru": 17.6, "As": 20.3, "O": 12.5}}, "structure": {"origin_choice": 2, "cell": {"a": 4.015, "c": 8.055}, "sites": [["Dy", "2c", 0.25, 0.25, 0.3708], ["Ru", "2a", 0.75, 0.25, 0], ["As", "2c", 0.25, 0.25, 0.8343], ["O", "2b", 0.75, 0.25, 0.5]], "relaxed_in": "r²SCAN", "starting_structure": "a measured one from the Crystallography Open Database"}, "ground_state": {"method": "r²SCAN", "program": "our DFT code", "energy_above_hull_meV_per_atom": 0, "magnetic_order_without_4f_moments": "none"}, "run_times": {"this_property": ["Our DFT code, r²SCAN single point with Bader charges (8 atoms, 648 k-points): 23 s on 4 vCPUs (AMD EPYC)."]}}